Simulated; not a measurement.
{"formula": "Cu2In2SeS3", "space_group": "C2", "property": "dielectric response", "method": {"name": "r²SCAN perturbation theory, at 0 K", "program": "dft", "known_error": "In our tests against measurements, in r²SCAN, electronic permittivities were typically 5% off (81 crystals)."}, "notes": ["The remaining notes are on the crystal's structure and ground state.", "r²SCAN puts Cu's and Ag's filled d levels too high, so such a compound's gap is typically 0.6 to 1.1 eV too narrow, and can close."], "caution": "Some of these results are doubtful; see the notes after them.", "values": {"static_permittivity": null, "electronic_permittivity": null, "ionic_permittivity": null, "refractive_index": null, "principal_refractive_indices": null, "birefringence": null, "reflectance_below_the_gap": null, "electronic_polarisability_Å3_per_formula_unit": null, "static_permittivity_tensor": null, "electronic_permittivity_tensor": null, "born_charges_e": null, "infrared_active_frequencies_cm-1": null, "permittivity_that_each_adds": null, "other_optical_frequencies_cm-1": null, "highest_polar_longitudinal_frequency_cm-1": null}, "structure": {"cell": {"a": 12.565, "b": 5.593, "c": 5.586, "beta": 116.28}, "sites": [["Cu", "4c", 0.1324, 0, 0.3984], ["In", "4c", 0.1263, 0.4805, 0.8717], ["Se", "2a", 0, 0.7727, 0], ["S", "2b", 0, 0.2086, 0.5], ["S", "4c", 0.25, 0.7368, 0.7243]], "relaxed_in": "r²SCAN", "starting_structure": "a calculated one from the Open Quantum Materials Database"}, "ground_state": {"method": "r²SCAN", "program": "dft", "energy_above_hull_meV_per_atom": 3, "magnetic_order": "none"}, "notes_on_the_results": {"notes": ["The k-mesh may be coarse for the vibrations. It wasn't refined further, since a small error in their forces would change the static permittivity by under 4%.", "The numbers that follow are only as calculated, and are too unsure to count as results. In r²SCAN the least direct gap is only 0.29 eV, which is too small for us to rely on the response to a field.", "Electronic permittivity ε∞, with the ions held: 9.91 along b, and from 9.59 to 9.93 in the plane of a and c, with a mean of 9.81. Well below the gap and above the vibrations, the mean gives a refractive index of 3.133, and the birefringence is 0.054. The least direct gap is only 0.29 eV in r²SCAN, whose gaps are usually too narrow, so the electronic permittivity and the figures that follow from it may be too large. In our tests r²SCAN's ε∞ was 7% above measurement in GaAs, but 29% in Cu₂O, whose band edge has d states.", "Born charges in e, as means over directions: Cu +0.93, In +2.90, Se −1.71 (principal values −2.50, −1.49 and −1.16), S1 −2.02 (principal values −2.97, −1.80 and −1.28), S2 −1.96 (principal values −2.88, −1.72 and −1.29).", "Static permittivity, with the ions free and the cell held: 12.6 along b, and from 12.5 to 13.2 in the plane of a and c, with a mean of 12.8. Of the 2.99 that the ions add to the mean permittivity, 0.58 comes from the vibration at 204 cm⁻¹ (kinetic energy 62% Se and 29% In), 0.34 from that at 250 cm⁻¹ (79% S and 14% Cu) and 0.31 from that at 266 cm⁻¹ (89% S). The lowest vibration that adds 0.1 or more is at 78 cm⁻¹ (52% Cu, 35% In and 11% S), and adds 0.11. The polar vibrations' mean frequency, weighted by what each adds and taken over inverse squares, is 199 cm⁻¹.", "Optical vibrations at Γ, without the longitudinal shift, run from 66 to 310 cm⁻¹, and number 21. The lowest optical vibration's kinetic energy is 57% Cu, 24% In and 11% Se, and the highest one's 86% S and 12% In. With the field that a long polar wave brings, the highest frequency in any direction is 329 cm⁻¹."]}, "run_times": {"this_property": ["r²SCAN DFPT Γ-point phonons, permittivity and Born charges with their ground state (8 atoms, 216 k-points, 1,617-point k-mesh for the density and further k-points of its own for the field's response): 2.6 min on 16 vCPUs (AMD EPYC)."]}}